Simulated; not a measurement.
{"formula": "NaMnCl5", "space_group": "C2/c", "property": "relaxed structure and formation energy", "method": {"name": "r²SCAN+U+rVV10 (U = 1.7 eV on Mn)", "program": "dft", "known_error": "On oxides and halides with a U in our tests, it missed measured formation enthalpies by 0.03 eV per atom and volumes by 2% on average. Its competing phases and elements may have used any of our builds. Put on one zero, their energies agreed within 0.13 meV per atom in nine of ten, but about one magnetic run in fifty ended in another state."}, "notes": ["A learned potential took the relaxation's first steps, and DFT finished it. No distortion of lower symmetry was looked for, except any that an order of spins or orbitals brings, so the crystal may be unstable against one.", "The hull is built from a list of measured and predicted phases of these elements, in the same method. Most of those were relaxed by a learned potential and then loosely by DFT, which in a few left the potential's cell as it was.", "The energies of the metals with a U, and of O₂, F₂ and Cl₂, each have a shift that is fitted to measured formation enthalpies.", "A label such as Cl1 counts that element's sites, in the structure's order.", "The formation energy is relative to bcc Na, Mn's fitted energy and Cl₂'s fitted energy.", "r²SCAN+U+rVV10 can choose the wrong magnetic order, or give one to a crystal that really has none."], "caution": "Some of these results are doubtful; see the notes after them.", "structure": {"cell": {"a": 7.359, "b": 10.555, "c": 8.569, "beta": 106.05}, "sites": [["Na", "4e", 0, 0.3903, 0.25], ["Mn", "4a", 0, 0, 0], ["Cl", "4e", 0, 0.0988, 0.25], ["Cl", "8f", 0.1199, 0.1857, 0.616], ["Cl", "8f", 0.2002, 0.4265, 0.9679]], "relaxed_in": "r²SCAN+U+rVV10 (U = 1.7 eV on Mn)", "before_relaxation": {"source": "a calculated one from the Alexandria database", "space_group": "C2/c", "cell": {"a": 7.089, "b": 13.007, "c": 8.679, "beta": 102.51}, "sites": [["Na", "4e", 0, 0.444, 0.25], ["Mn", "4a", 0, 0, 0], ["Cl", "4e", 0, 0.0737, 0.25], ["Cl", "8f", 0.1454, 0.1454, 0.6014], ["Cl", "8f", 0.2073, 0.4236, 0.9851]]}}, "values": {"formation_energy_eV_per_atom": -1.246, "energy_above_hull_meV_per_atom": 74, "band_gap_eV": 0.0, "states_at_fermi_level_per_eV_per_atom": 0.25, "unenhanced_sommerfeld_coefficient_mJ_per_K2_per_mol_of_atoms": 0.6, "density_g_per_cm3": 2.65, "volume_Å3_per_atom": 22.85, "magnetic_order": "ferromagnetic", "kind_of_order_is_decided_in_this_method": false, "net_moment_μB_per_formula_unit": 3.0, "dimensions_of_bonding": 3, "is_polar": false, "nearest_neighbours_Å": {"Mn–Cl": 2.26, "Na–Cl": 2.81}, "neighbours": {"Na": "7 Cl at 2.81 to 3.18 Å [2 more Cl at 3.71 Å]", "Mn": "6 Cl (2 at 2.26, 2 at 2.28 and 2 at 2.38 Å) [MnCl₆ octahedron, angles 85 to 95°]", "Cl1": "2 Mn at 2.38 Å (128° apart) and 1 Na at 3.08 Å", "Cl2": "1 Mn at 2.26 Å and 1 Na at 2.83 Å", "Cl3": "1 Mn at 2.28 Å and 2 Na at 2.81 and 3.18 Å"}, "shortest_distances_of_other_pairs_Å": {"Na–Mn": 3.89}, "lowest_mixture_of_other_formulas": [{"formula": "Na2MnCl6", "space_group": "P2_1/c", "share_of_atoms": 0.643, "formation_energy_eV_per_atom": -1.496, "structure_is_from": "Alexandria"}, {"formula": "MnCl3", "space_group": "P-1", "share_of_atoms": 0.286, "formation_energy_eV_per_atom": -1.253, "structure_is_by_analogy": true}, {"formula": "Cl2", "share_of_atoms": 0.071}], "energy_above_that_mixture_meV_per_atom": 74}, "notes_on_the_results": {"notes": ["The states at the Fermi level are averaged over about 0.1 eV. Its bands overlap so little that this average may be what gives it most of them, so they and the Sommerfeld coefficient are only rough.", "The crystal's relaxation moved far from the starting structure.", "Through its 7 Cl, Na shares edges with 2 Na and 2 Mn, and corners with 4 Mn. Through its 6 Cl, Mn shares edges with 2 Na, and corners with 4 Na and 2 Mn (Mn–Cl–Mn 128°).", "The crystal's strongest bonds, judged by their lengths, formed layers before its relaxation, and now form a three-dimensional network. A bond that joins them, Na–Cl, has shortened from 4.82 to 3.08 Å.", "The gap depends on the magnetic order: on the k-points of the final runs in r²SCAN+U+rVV10, an order with opposed spins at +10.6 meV per Mn has a gap of about 0.4 eV, where the given order has none.", "Occupations of the d shells' natural orbitals, out of 1 for each spin, with U = 1.7 eV on Mn: Mn, majority 1.00 × 2, 0.99, 0.74, 0.65 and minority 0.32, 0.23, 0.09, 0.08 × 2.", "The electrons with a U may settle in several states, and this is the lowest that a search found in this cell.", "It has no gap, as the valence and conduction bands overlap, by at least 0.18 eV.", "The crystal comes out as a metal with its U, which suits insulators: a U favours moments, and an order of charges or orbitals that would open a gap can be missed."]}, "run_times": {"relaxation_and_ground_state": ["The learned potential PET-OMat, first guess at the structure, which DFT may not use (14 atoms): 10 s on 4 vCPUs (AMD EPYC).", "r²SCAN+U+rVV10 single point, 12 runs (14 atoms, spin-polarised): from 15 s to 24 s (both of those: 18 k-points, light settings) on 4 vCPUs, summing to 3.9 min.", "r²SCAN+U+rVV10 single point, 31 runs (spin-polarised): from 7 s (14 atoms, 72 k-points, light settings) to 2.4 min (56 atoms, 96 k-points) on 16 vCPUs, summing to 14 min.", "r²SCAN+U+rVV10 search for the lowest filling of the orbitals, 3 runs (spin-polarised, light settings): from 27 s (14 atoms, 8 k-points) to 3.9 min (28 atoms, 4 k-points) on 4 vCPUs, summing to 4.9 min.", "r²SCAN+U+rVV10 relaxation, 6 runs (spin-polarised): from 28 s (14 atoms, 120 k-points, 6 steps) to 81 s (28 atoms, 72 k-points, 7 steps) on 16 vCPUs (AMD EPYC), summing to 4.7 min.", "r²SCAN+U+rVV10 single point with band energies, 4 runs (14 atoms, 384 k-points, spin-polarised): from 26 s (bands at 16 k-points) to 34 s (bands at 217 k-points) on 16 vCPUs (AMD EPYC), summing to 1.9 min.", "Together these used 6.1 vCPU-hours."]}}